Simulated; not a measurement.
{"formula": "Rb2KInF6", "space_group": "I4/m", "property": "electric field gradients and quadrupole couplings", "method": {"name": "r²SCAN", "program": "dft", "known_error": "In our tests on 74 crystals, 83 quadrupole couplings of various elements lay typically 10% from the measured ones, and within 25% four times in five, though small ones can be far off."}, "notes": ["The gradients are for atoms at rest. Vzz is the tensor's principal value of largest size. A coupling is the size of eQVzz/h, for the isotope's tabulated quadrupole moment Q (Stone, IAEA, INDC(NDS)-0833, 2021). A site's number counts its element's sites in the structure's order.", "Spin–orbit coupling is left out, which can move the gradients at and beside In. In our tests it moved some heavy elements' by next to nothing, and Bi's in Bi₂Se₃ by over half.", "The remaining notes are on the crystal's structure and ground state.", "The gap of a halide in r²SCAN is typically 25 to 35% too narrow, by our tests."], "structure": {"cell": {"a": 6.35, "c": 9.264}, "sites": [["Rb", "4d", 0, 0.5, 0.25], ["K", "2a", 0, 0, 0], ["In", "2b", 0, 0, 0.5], ["F", "4e", 0, 0, 0.2748], ["F", "8h", 0.2148, 0.3396, 0]], "relaxed_in": "r²SCAN", "starting_structure": "a measured one from the Crystallography Open Database"}, "values": {"sites": {"Rb": {"Vzz_1e21_V_per_m2": -4.37, "asymmetry": 0.0, "isotope": "87Rb", "quadrupole_coupling_size_MHz": 14.1, "highest_NQR_line_MHz": 7.06}, "K": {"Vzz_1e21_V_per_m2": 0.146, "asymmetry": 0.0, "isotope": "39K", "quadrupole_coupling_size_MHz": 0.212, "highest_NQR_line_MHz": 0.106}, "In": {"Vzz_1e21_V_per_m2": 0.77, "asymmetry": 0.0, "Vzz_axis": "along c (towards a neighbouring F)", "isotope": "115In", "quadrupole_coupling_size_MHz": 14.4, "highest_NQR_line_MHz": 2.4}, "F1": {"Vzz_1e21_V_per_m2": 6.09, "asymmetry": 0.0}, "F2": {"Vzz_1e21_V_per_m2": 6.7, "asymmetry": 0.11}}}, "ground_state": {"method": "r²SCAN", "program": "dft", "energy_above_hull_meV_per_atom": 0, "magnetic_order": "none"}, "notes_on_the_results": {"notes": ["By Löwdin's projections, In's p orbital along the axis of Vzz holds 0.35 electrons, and the two across it 0.35 each on average. These counts move charge from anions to cations, so they compare only between sites with like neighbours, and to about 0.03 electron. In our tests an imbalance of under 0.2 electron followed the gradient poorly."]}, "run_times": {"this_property": ["r²SCAN single point with electric field gradients (10 atoms, 6×6×6 k-mesh): 7 s on 4 vCPUs (AMD EPYC).", "r²SCAN single point (10 atoms, 6×6×6 k-mesh): 13 s on 4 vCPUs (AMD EPYC).", "Together these used 80 vCPU-seconds."]}}